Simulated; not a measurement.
{"what": "The least recoil energy that knocks Ni off a surface, as in sputtering and in the ion step of plasma atomic layer etching", "surface": "bare Ni(110)", "kick": "It's given to the Ni atom, along the outward normal.", "series": "Other records change the material, its ending, the modifier, its coverage, the kicked atoms or the angle.", "method": "Born–Oppenheimer molecular dynamics in plane-wave PAW DFT, with r²SCAN in VASP, a cutoff of 400 eV and no dipole correction. It has a shifted 2×2 mesh, Gaussian smearing of 0.2 eV, whose free energy it follows, and the PAW file Ni.", "search": "The kicked atoms are given one common velocity, and the rest start still, at 0 K. Velocity Verlet moves them on VASP's forces, with no thermostat and a time step that keeps each move under about 0.1 Å. As bonds stretch, the electrons are solved again from spin-polarised starts, and a lower state is taken. A trial near the threshold then goes back to about where that state became the lower. The energy that it still gains is added to the outward motion of the kicked atoms and their ligands. A trial ends once the leading atom has turned back, or has come clear, with whatever it carries, by 2.5 Å more than the covalent radii's sum and at least 4 Å, or by 0.8 Å less once it's over the whole slab and pulled by under 0.2 eV/Å. One that does neither in 1.6 ps or 700 steps, or that nears the slab's next image, counts as not leaving. One that is clear counts as leaving if it has energy to spare. That is its kinetic energy along the normal, less the binding that remains and the numerical drift of the total energy, of which a hot molecule, or one with atoms that weren't kicked, is charged only its rise's share. The binding comes from the slab and the fragment calculated apart, each neutral and as it stands. Kicks are tried until one that takes it off and one that doesn't lie within 6%. That assumes that a stronger kick never does less, which can fail where the atom runs into others or can take them with it. Where that seemed likely, a weaker kick was tried too.", "limits": "This is one site and one direction, and counts only the first flight. What leaves is taken to be neutral, and the electrons stay in their lowest state that was found. Their total spin is free to change, which a real flight may be too quick for, and would then cost more. There are no vibrations, which would spread the threshold, and no spin–orbit coupling, which would lower it for a heavy open-shell atom. It isn't the ion energy at which sputtering begins, since an ion passes on only part of its energy, and that has to be turned outwards.", "check_against_measurements": "Three thresholds in r²SCAN were checked against electron-beam damage. A threshold's largest part is the energy to free an atom, which was checked by 24 elements' cohesive energies, without zero-point or spin–orbit terms. In r²SCAN those are a mean of 0.36 eV (6%) off, and the differences between elements 0.51 eV (25%), of which 94% have the right sign. The three thresholds meet the marks that were set beforehand, but those differences miss theirs, of 20%, so a comparison between elemental solids is rough. Ni's own cohesive energy is 4.64 eV, 4.4% over the measured one (Kittel, 2005).", "slab": "Ni₆₄, over 68 Å². The slab was cut from the bulk crystal, with 8 atomic layers. The lowest 3 are held at the bulk's places. Its lattice is r²SCAN+rVV10's, from our DFT code. Its free atoms were relaxed in r²SCAN in VASP, to a largest force of 0.02 eV/Å. The relaxation was local, and in this one cell, so it can miss a reconstruction of the real face.", "threshold_in_r²SCAN": {"eV": 5.44, "between_eV": [5.429, 5.728], "found": "where the spare energy vanishes, by interpolation", "the_Ni_leaves_just_above_it_as": "Ni", "ratio_to_the_frozen_removal_energy": 1.06}, "the_kicked_atoms": {"about": "In r²SCAN, before the kick. Bonds are judged by distance, up to 1.25 times the covalent radii's sum, but none is counted between a compound's cations, and only one for an H on a non-metal. Bader's charges scatter by about 0.1 e between like atoms.", "kicked_mass_Da": 58.7, "depth_of_the_Ni_under_the_highest_atom_Å": 0.0, "bonds_to_the_rest_Å": {"Ni–Ni": [2.36, 2.4, 2.4, 2.4, 2.4, 2.45, 2.45]}, "Bader_charges_e": {"the_kicked_Ni": 0.03, "mean_of_the_atoms_that_hold_it": {"Ni": -0.01}}, "the_slab's_moment_μB": 46.13}, "frozen_removal_energy": {"about": "The energy to take the kicked atoms far away with every atom frozen, theirs and the slab's, as single points on the r²SCAN structure. The slab and the free atoms are each neutral, and each the lowest that a few starting spins led to. The other methods start from r²SCAN's electronic states, and only rVV10 has long-range dispersion. Nothing relaxes, so it's more than a desorption energy.", "eV": {"r²SCAN": 5.14, "r²SCAN+rVV10": 5.42, "PBEsol": 6.0, "RPBE": 4.43}, "the_methods": "agree that it costs energy", "spread_eV": 1.56, "spread_%_of_r²SCAN's": 30.4, "moments_in_r²SCAN_μB": {"free Ni": 2, "the slab that is left": 46.19}, "note": "The slab that is left has 40.8 μB in PBEsol and 41.0 μB in RPBE."}, "trials_in_r²SCAN": [{"kick_eV": 5.429, "outcome": "Ni comes clear, but would fall back", "after_fs": 244, "steps_calculated": 59, "highest_rise_Å": 3.89, "binding_that_remains_eV": 0.22, "spare_eV": -0.01, "gained_by_changes_of_spin_state_eV": 0.03, "drift_of_the_total_energy_%_of_the_kick": -3.1}, {"kick_eV": 5.728, "outcome": "Ni leaves", "after_fs": 155, "steps_calculated": 43, "highest_rise_Å": 3.69, "kinetic_energy_along_the_normal_eV": 0.43, "binding_that_remains_eV": 0.27, "spare_eV": 0.21, "drift_of_the_total_energy_%_of_the_kick": -0.7}, {"kick_eV": 7.5, "outcome": "Ni leaves", "after_fs": 111, "steps_calculated": 44, "highest_rise_Å": 3.9, "kinetic_energy_along_the_normal_eV": 2.16, "binding_that_remains_eV": 0.26, "spare_eV": 2.09, "drift_of_the_total_energy_%_of_the_kick": -2.6}], "the_slowest_flight_that_left": {"about": "In r²SCAN, after the kick of 5.728 eV. The rise, the kinetic energy and the pull are along the normal, for the centre of mass of the kicked atoms with any ligands that hung on them, less any that have broken away. Their moment is that within the PAW spheres, which hold only part of it.", "columns": ["fs", "rise_Å", "kinetic_energy_eV", "the_cell's_potential_energy_eV", "pull_back_eV_per_Å", "moment_μB"], "rows": [[13.68, 0.58, 4.88, 0.79, 2.18, 1.09], [25.4, 1.02, 3.9, 1.76, 2.24, 1.15], [41.56, 1.55, 2.78, 2.79, 1.95, 1.27], [60.96, 2.08, 1.87, 3.63, 1.45, 1.44], [80.51, 2.53, 1.29, 4.23, 1.2, 1.5], [109.64, 3.06, 0.79, 4.8, 0.76, 1.56], [143.95, 3.54, 0.5, 5.04, 0.45, 1.63]], "hardest_pull_eV_per_Å": 2.3, "at_a_rise_of_Å": 0.93, "as_Ni_comes_clear": {"angle_from_the_normal_deg": 1, "kinetic_energy_of_its_sideways_motion_eV": 0.0, "kinetic_energy_of_the_slab_eV": 0.21, "largest_move_of_an_atom_of_the_slab_Å": 0.2}}, "least_energy_of_a_particle_that_could_give_the_kick": {"about": "By the kinematics of one elastic head-on collision, from the r²SCAN threshold. They hold only for one direct hit from behind the atom, as by an electron that has crossed a thin foil, and aren't thresholds for a plasma's ions.", "an_ion_eV": {"He": 22.8, "Ne": 7.14, "Ar": 5.64, "Kr": 5.61, "Xe": 6.37}, "an_electron_keV": 129.0}, "tests_of_the_method": {"The frozen removal energy in r²SCAN on a shifted 4×5 mesh": {"eV": 5.15, "difference_eV": 0.01, "difference_%": 0.2}}, "structure": {"about": "In Å, with atoms counted from 0.", "cell": [[9.801, 0.0, 0.0], [0.0, 6.93, 0.0], [0.0, 0.0, 22.6]], "symbols": ["Ni", "Ni", "Ni", "Ni", "Ni", "Ni", "Ni", "Ni", "Ni", "Ni", "Ni", "Ni", "Ni", "Ni", "Ni", "Ni", "Ni", "Ni", "Ni", "Ni", "Ni", "Ni", "Ni", "Ni", "Ni", "Ni", "Ni", "Ni", "Ni", "Ni", "Ni", "Ni", "Ni", "Ni", "Ni", "Ni", "Ni", "Ni", "Ni", "Ni", "Ni", "Ni", "Ni", "Ni", "Ni", "Ni", "Ni", "Ni", "Ni", "Ni", "Ni", "Ni", "Ni", "Ni", "Ni", "Ni", "Ni", "Ni", "Ni", "Ni", "Ni", "Ni", "Ni", "Ni"], "positions": [[1.225, 1.733, 2.0], [1.225, 5.198, 2.0], [3.675, 1.733, 2.0], [3.675, 5.198, 2.0], [6.126, 1.733, 2.0], [6.126, 5.198, 2.0], [8.576, 1.733, 2.0], [8.576, 5.198, 2.0], [2.45, 3.465, 3.225], [2.45, 0.0, 3.225], [4.901, 3.465, 3.225], [4.901, 0.0, 3.225], [7.351, 3.465, 3.225], [7.351, 0.0, 3.225], [0.0, 3.465, 3.225], [0.0, 0.0, 3.225], [3.675, 5.198, 4.45], [3.675, 1.733, 4.45], [6.126, 5.198, 4.45], [6.126, 1.733, 4.45], [8.576, 5.198, 4.45], [8.576, 1.733, 4.45], [1.225, 5.198, 4.45], [1.225, 1.733, 4.45], [4.901, 0.0, 5.692], [4.901, 3.465, 5.691], [7.351, 0.0, 5.692], [7.351, 3.465, 5.691], [0.0, 0.0, 5.692], [0.0, 3.465, 5.691], [2.45, 0.0, 5.692], [2.45, 3.465, 5.691], [6.126, 1.734, 6.906], [6.126, 5.196, 6.907], [8.576, 1.734, 6.906], [8.576, 5.197, 6.907], [1.225, 1.734, 6.906], [1.225, 5.196, 6.907], [3.675, 1.734, 6.906], [3.675, 5.197, 6.907], [7.351, 3.465, 8.15], [7.351, 0.0, 8.146], [0.0, 3.465, 8.15], [0.0, 0.001, 8.145], [2.45, 3.465, 8.15], [2.45, 0.0, 8.146], [4.901, 3.465, 8.15], [4.901, 0.001, 8.146], [8.576, 5.198, 9.397], [8.576, 1.732, 9.397], [1.225, 5.198, 9.397], [1.225, 1.732, 9.397], [3.676, 5.198, 9.397], [3.675, 1.732, 9.397], [6.126, 5.198, 9.397], [6.126, 1.732, 9.397], [0.0, 0.0, 10.509], [0.0, 3.465, 10.51], [2.45, 0.0, 10.509], [2.45, 3.465, 10.51], [4.901, 0.0, 10.509], [4.901, 3.465, 10.51], [7.351, 0.0, 10.509], [7.351, 3.465, 10.51]], "held_atoms": [0, 1, 2, 3, 4, 5, 6, 7, 8, 9, 10, 11, 12, 13, 14, 15, 16, 17, 18, 19, 20, 21, 22, 23], "kicked_atoms": [56], "direction_of_the_kick": [0, 0, 1], "moves_of_over_0.2_Å_by_the_end_of_the_trial_at_5.728_eV": {"Ni 56": [0.0, 0.01, 3.69], "Ni 58": [-0.06, -0.01, 0.19]}}, "run_times": ["r²SCAN relaxation in VASP (64 atoms): 2,196 s on 32 vCPUs (AMD EPYC).", "single point in VASP (r²SCAN), 7 runs (63 to 64 atoms): 752 to 14,975 s each on 32 vCPUs (AMD EPYC, Intel Xeon).", "single points of a free atom or molecule in VASP, in several spin states (r²SCAN) (1 atoms): 456 s on 16 vCPUs (AMD EPYC).", "a leg of a r²SCAN trajectory in VASP, 14 runs (64 atoms): 3,768 to 11,052 s each on 32 vCPUs (AMD EPYC, Intel Xeon).", "single points in VASP (r²SCAN, r²SCAN+rVV10, PBEsol, RPBE), 2 runs (63 to 64 atoms): 2,526 to 3,404 s each on 32 vCPUs (AMD EPYC, Intel Xeon).", "single points of a free atom or molecule in VASP, in several spin states (r²SCAN, r²SCAN+rVV10, PBEsol, RPBE) (1 atoms): 834 s on 16 vCPUs (AMD EPYC).", "r²SCAN single point in VASP, with Bader's charges by critic2 (64 atoms): 1,605 s on 32 vCPUs (AMD EPYC)."]}